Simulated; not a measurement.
{"formula": "CaP2N4", "space_group": "Cc", "property": "relaxed structure and formation energy", "method": {"name": "r²SCAN", "program": "dft", "known_error": "On compounds other than oxides and halides in our tests, it missed measured formation enthalpies by 0.06 eV per atom and volumes by 1.6% on average. Its competing phases and elements may have used any of our builds. Put on one zero, their energies agreed within 0.13 meV per atom in nine of ten, but about one magnetic run in fifty ended in another state."}, "notes": ["A learned potential took the relaxation's first steps, and DFT finished it. No distortion of lower symmetry was looked for, except any that an order of spins or orbitals brings, so the crystal may be unstable against one.", "The hull is built from a list of measured and predicted phases of these elements, in the same method. Most of those were relaxed by a learned potential and then loosely by DFT, which in a few left the potential's cell as it was.", "A label such as P1 counts that element's sites, in the structure's order.", "The formation energy is relative to fcc Ca, black P (measured enthalpies usually start from red P or else from white P, which lies higher) and N₂ molecules.", "The gap in r²SCAN is typically 20 to 30% too narrow, by our tests."], "structure": {"cell": {"a": 6.896, "b": 11.502, "c": 5.325, "beta": 129.46}, "sites": [["Ca", "4a", 0, 0.1299, 0], ["P", "4a", 0.0099, 0.4793, 0.1313], ["P", "4a", 0.3095, 0.1853, 0.7864], ["N", "4a", 0.0294, 0.2367, 0.591], ["N", "4a", 0.1848, 0.492, 0.0233], ["N", "4a", 0.2685, 0.0626, 0.9044], ["N", "4a", 0.3978, 0.1561, 0.5649]], "relaxed_in": "r²SCAN", "before_relaxation": {"source": "a guess, made by putting other elements into another crystal's structure, and relaxing or resizing it with learned potentials", "space_group": "Cc", "cell": {"a": 6.949, "b": 11.511, "c": 5.318, "beta": 129.82}, "sites": [["Ca", "4a", 0, 0.1304, 0], ["P", "4a", 0.0084, 0.4791, 0.1338], ["P", "4a", 0.308, 0.1852, 0.7861], ["N", "4a", 0.0297, 0.2373, 0.5929], ["N", "4a", 0.1827, 0.492, 0.0277], ["N", "4a", 0.2676, 0.0627, 0.9051], ["N", "4a", 0.3942, 0.1558, 0.5637]]}}, "values": {"formation_energy_eV_per_atom": -0.966, "energy_above_hull_meV_per_atom": 77, "cohesive_energy_eV_per_atom": 4.97, "band_gap_eV": 4.08, "gap_is_direct": false, "least_direct_gap_eV": 4.3, "density_g_per_cm3": 3.22, "volume_Å3_per_atom": 11.65, "magnetic_order": "none", "dimensions_of_bonding": 3, "is_polar": true, "nearest_neighbours_Å": {"P–N": 1.61, "Ca–N": 2.34}, "neighbours": {"Ca": "7 N at 2.34 to 2.81 Å and 1 P at 2.90 Å [1 more P at 3.06 Å]", "P1": "4 N at 1.61 to 1.67 Å and 1 Ca at 2.90 Å", "P2": "4 N at 1.61 to 1.67 Å", "N1": "2 P at 1.61 and 1.62 Å (146° apart) and 1 Ca at 2.62 Å", "N2 and N4": "2 P at 1.64 to 1.67 Å (111° apart) and 2 Ca at 2.47 to 2.76 Å", "N3": "2 P at 1.61 and 1.64 Å (117° apart) and 2 Ca at 2.34 and 2.81 Å"}, "shortest_distances_of_other_pairs_Å": {"Ca–Ca": 3.87}, "lowest_mixture_of_other_formulas": [{"formula": "Ca3P3N7", "space_group": "P2/c", "share_of_atoms": 0.619, "formation_energy_eV_per_atom": -1.16, "structure_is_by_analogy": true}, {"formula": "P3N5", "space_group": "C2/c", "share_of_atoms": 0.381, "formation_energy_eV_per_atom": -0.421, "structure_is_from": "the Materials Project"}], "energy_above_that_mixture_meV_per_atom": -87}, "notes_on_the_results": {"notes": ["Through its 7 N, Ca shares edges with 2 Ca and 3 P, and corners with 2 Ca and 8 P. Through its 4 N, P1 shares edges with 2 Ca, and corners with 4 Ca and 4 P (P–N–P 111 to 117°). Through its 4 N, P2 shares an edge with 1 Ca, and corners with 4 Ca and 4 P (P–N–P 111 to 146°).", "The crystal lies 77 meV per atom above another structure of this formula, one from our own calculations in space group Ama2. That structure has a formation energy of −1.043 eV per atom and 11.5 Å³ per atom, and is listed with 14 atoms in its primitive cell. On its own mesh of k-points, that structure's gap is 4.9 eV in r²SCAN.", "The relaxed crystal is itself among the listed phases, one built by analogy with a form of LaP₂N₄.", "No moments survive from a start with parallel spins.", "The band gap is indirect, from the zone-boundary point k = (0, 1, 0) to Γ. The least direct gap lies at Γ. Here k is in the reciprocal axes of the conventional cell."]}, "run_times": {"relaxation_and_ground_state": ["The learned potential PET-MAD, first guess at the structure, which DFT may not use (14 atoms): 10 s on 4 vCPUs (Intel Xeon).", "r²SCAN single point, 2 runs (14 atoms): 20 s (60 k-points, spin-polarised) and 27 s (245 k-points) on 4 vCPUs (AMD EPYC).", "r²SCAN relaxation (14 atoms, 60 k-points, 6 steps): 10 s on 16 vCPUs (AMD EPYC).", "r²SCAN single point with band energies (14 atoms, 60 k-points, bands at 121 k-points): 25 s on 16 vCPUs (AMD EPYC).", "r²SCAN single point with band energies, 2 runs (14 atoms, 60 k-points): 12 s (bands at 15 k-points) and 20 s (bands at 34 k-points) on 4 vCPUs (AMD EPYC).", "Together these used 15 vCPU-minutes."]}}